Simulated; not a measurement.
{"material": "amorphous Zn₄₆In₂₆Hf₁₅Ga₁₃ oxide", "nominal_atomic_percent": {"Ga": 5.54, "Hf": 6.4, "In": 11.09, "O": 57.36, "Zn": 19.62}, "how_its_cells_were_made": "The learned potential PET-MAD-S 1.6 cooled 6 melts of about 100 atoms (starting temperature 3100 to 3600 K) at 69 to 79 K/ps, with its pressure corrected to DFT's, to 45% of their starting temperature, and then to 300 K in a few ps. VASP, in r²SCAN+rVV10 without spin, then relaxed each glass's atoms and volume at 0 K. Springs kept the hot anions from pairing. So fast a quench leaves more disorder than a real glass has, and the composition may really crystallise or unmix.", "cell": "Number 6 of 6. One cell's values scatter about the glass's.", "atoms_in_the_cell": {"Ga": 5, "Hf": 7, "In": 11, "O": 58, "Zn": 20}, "structure": {"method": "A learned potential's quench, last relaxed in r²SCAN+rVV10 by our DFT code.", "cubic_cell_side_angstrom": 10.808, "positions_angstrom": {"Ga": [[8.12, 6.41, 7.56], [10.79, 6.06, 5.54], [9.91, 9.35, 0.5], [1.98, 3.02, 3.9], [5.15, 1.72, 1.1]], "Hf": [[8.5, 3.31, 9.25], [6.72, 7.93, 10.65], [1.6, 0.69, 1.28], [2.88, 1.85, 6.96], [3.14, 5.83, 3.38], [5.4, 1.38, 4.91], [9.94, 0.82, 3.38]], "In": [[6.18, 9.12, 6.09], [2.73, 9.76, 8.57], [5.53, 4.95, 0.1], [1.93, 7.27, 0.21], [5.95, 0.52, 8.92], [2.89, 7.46, 6.13], [9.16, 8.69, 4.86], [1.56, 5.02, 8.7], [6.84, 9.43, 2.65], [10.5, 3.23, 6.33], [10.74, 0.83, 8.95]], "O": [[6.55, 9.36, 9.05], [3.66, 0.74, 0.74], [0.57, 6.83, 9.46], [9.57, 7.23, 6.6], [7.1, 4.84, 3.57], [3.9, 0.74, 8.52], [1.6, 4.49, 2.76], [9.63, 1.75, 5.13], [3.27, 8.61, 10.16], [7.06, 2.54, 5.34], [1.83, 6.0, 5.01], [1.67, 2.96, 5.71], [5.54, 2.0, 2.88], [7.92, 4.6, 7.67], [3.33, 5.81, 7.46], [6.52, 0.81, 0.29], [1.54, 0.2, 10.06], [0.24, 8.11, 1.17], [6.9, 2.26, 8.54], [8.18, 8.96, 0.87], [8.32, 10.47, 3.55], [1.14, 1.59, 3.13], [1.46, 8.59, 7.31], [9.96, 4.56, 4.65], [9.87, 5.13, 1.29], [9.51, 1.89, 10.41], [4.34, 8.67, 7.15], [4.49, 3.11, 0.04], [2.08, 2.97, 8.45], [0.24, 5.06, 7.1], [9.5, 2.02, 7.76], [2.42, 9.96, 2.29], [1.57, 2.64, 0.6], [8.36, 9.77, 6.56], [8.44, 7.23, 9.24], [10.77, 9.95, 4.38], [9.97, 9.67, 9.38], [2.54, 7.24, 2.22], [6.58, 6.99, 6.71], [6.13, 0.37, 6.58], [7.18, 8.11, 4.32], [5.52, 8.8, 1.24], [1.39, 0.44, 7.29], [10.22, 4.35, 9.58], [2.67, 5.4, 10.45], [7.43, 3.77, 0.15], [5.43, 10.24, 4.13], [5.64, 6.51, 9.59], [10.46, 7.2, 3.99], [3.44, 0.92, 5.19], [4.41, 5.03, 1.93], [4.63, 2.92, 6.57], [6.95, 6.34, 1.01], [2.38, 8.85, 4.72], [8.95, 2.41, 2.48], [10.48, 0.05, 1.47], [3.7, 3.75, 4.17], [4.52, 6.32, 4.82]], "Zn": [[8.0, 4.97, 1.78], [1.19, 9.99, 5.83], [4.92, 6.93, 7.96], [1.1, 8.48, 3.08], [10.67, 5.52, 2.95], [8.35, 9.26, 8.43], [8.02, 1.8, 0.93], [8.39, 3.39, 4.15], [3.74, 4.62, 6.0], [9.79, 6.15, 10.39], [6.47, 6.34, 4.67], [6.48, 3.39, 7.02], [3.01, 2.03, 9.92], [10.67, 7.99, 8.16], [5.45, 3.93, 3.19], [8.22, 0.98, 6.33], [2.78, 4.1, 1.02], [3.48, 10.15, 3.91], [10.6, 3.42, 0.54], [3.82, 9.54, 0.94]]}}, "density": {"method": "The volume that VASP's r²SCAN+rVV10 gave after the learned potential's quench.", "known_error": "It was 4% from the measured density (root mean square) in 45 oxide glasses and dense films.", "g_per_cm3": 6.7}, "thermal_conductivity": {"method": "Calculated by the harmonic theory of Allen and Feldman, in r²SCAN+rVV10 without spin, by our plane-wave PAW DFT code. That relaxed the cell's atoms again at its volume, to 0.003 eV/Å, and found its force constants by perturbation theory, at 500 eV and Γ. They were interpolated to 4×4×4 wavevectors, with the long-ranged forces of the Born charges. A mode's diffusivity sums its couplings to the others by the heat flux, and we gave that sum's delta function a Gaussian's standard deviation of 0.94 meV, which is four spacings of the lower half of the modes. The modes have Bose–Einstein statistics, and the structure is frozen at every temperature. Anharmonicity, the long free paths of sound waves, any electrons' heat and a film's interfaces are left out.", "known_error": "It usually reads low, and it failed its check on films. For about 55 bulk oxide glasses at room temperature, it gave a median 0.8 of the measured value, and 0.65 to 1.1 for eight in ten. About a quarter of those were measured as diffusivities, which we multiplied by our own heat capacities. For 19 oxide and nitride films the median was 0.8 too, but that range was 0.5 to 1.6, and it predicted the changes between one laboratory's films no better than assuming none. In–Zn and In–Ga–Zn oxides read 0.45 to 0.75, and no oxide of Hf or Zr could be checked. Other temperatures are nearly unchecked, and the cold values can be much lower still, as Si₃N₄'s was at 100 K.", "at_300_k_w_per_m_k": 0.781, "along_x_y_and_z_at_300_k_w_per_m_k": [0.767, 0.778, 0.798], "by_temperature_w_per_m_k": {"100 K": 0.438, "150 K": 0.575, "200 K": 0.669, "250 K": 0.735, "300 K": 0.781, "400 K": 0.836, "500 K": 0.866, "600 K": 0.884}}, "dielectric_response": {"method": "Perturbation theory in r²SCAN+rVV10 by our DFT code, on a shifted 2×2×2 mesh, with the ions' part from the harmonic modes at Γ. One soft mode can dominate that part in a cell.", "known_error": "These weren't themselves checked against measurements. In 356 oxide cells both constants were a median 2% above those of a method in VASP, whose static constant erred by about 25% against measured oxides. That one was 1.6 to 1.8 times too high for five of nine films with much La or Zr, and only 0.4 to 0.6 of the four highest measured constants, those of Nb₂O₅, SrTa₂O₆, LaLuO₃ and a bismuth borate.", "electronic_dielectric_constant": 4.18, "static_dielectric_constant": 15.2, "mean_born_charges_e": {"Ga": 2.93, "Hf": 4.93, "In": 3.28, "O": -2.21, "Zn": 2.14}}, "run_times": ["r²SCAN+rVV10 relaxation, perturbation theory with a field and Allen–Feldman sums in our DFT code (101 atoms): 905 s on 16 vCPUs (AMD EPYC)."]}